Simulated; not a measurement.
{"formula": "Cs2SnBr5Cl", "space_group": "I4mm", "property": "relaxed structure and formation energy", "method": {"name": "r²SCAN+rVV10", "program": "dft"}, "notes": ["A learned potential took the relaxation's first steps, and DFT finished it. No distortion of lower symmetry was looked for, except any that an order of spins or orbitals brings, so the crystal may be unstable against one.", "The values with spin–orbit coupling rest on a further run, with no atom moved. All the others leave it out.", "The hull is built from a list of measured and predicted phases of these elements, in the same method. Most of those were relaxed by a learned potential and then loosely by DFT, which in a few left the potential's cell as it was.", "A label such as Br1 counts that element's sites, in the structure's order.", "The formation energy is relative to bcc Cs, grey Sn, solid Br₂ and Cl₂ molecules.", "Our list of phases has no other structure of this formula, so none was compared.", "The gap of a halide in r²SCAN+rVV10 is typically 25 to 35% too narrow, by our tests."], "values": {"formation_energy_eV_per_atom": -1.527, "energy_above_hull_meV_per_atom": 2, "cohesive_energy_eV_per_atom": 3.05, "band_gap_eV": 1.75, "gap_is_direct": true, "least_direct_gap_eV": 1.75, "density_g_per_cm3": 4.43, "volume_Å3_per_atom": 34.11, "magnetic_order": "none", "formation_energy_with_spin_orbit_eV_per_atom": -1.524, "band_gap_with_spin_orbit_eV": 1.69, "least_direct_gap_with_spin_orbit_eV": 1.69, "dimensions_of_bonding": 3, "is_polar": true, "nearest_neighbours_Å": {"Sn–Cl": 2.47, "Sn–Br": 2.62, "Cs–Br": 3.78}, "neighbours": {"Cs": "10 Br (2 at 3.78 and 8 at 3.79 Å) and 2 Cl at 3.79 Å [CsBr₁₀Cl₂ cuboctahedron]", "Sn": "1 Cl at 2.47 Å and 5 Br (4 at 2.62 and 1 at 2.63 Å) [SnClBr₅ octahedron]", "Br1": "1 Sn at 2.63 Å and 4 Cs at 3.78 Å", "Br2": "1 Sn at 2.62 Å and 4 Cs at 3.79 Å", "Cl": "1 Sn at 2.47 Å and 4 Cs at 3.79 Å"}, "lowest_mixture_of_other_formulas": [{"formula": "Cs2SnBr6", "space_group": "Fm-3m", "share_of_atoms": 0.833, "formation_energy_eV_per_atom": -1.459, "structure_is_from": "the Materials Project"}, {"formula": "Cs2SnCl6", "space_group": "Fm-3m", "share_of_atoms": 0.167, "formation_energy_eV_per_atom": -1.883, "structure_is_from": "the Materials Project"}], "energy_above_that_mixture_meV_per_atom": 2}, "structure": {"cell": {"a": 7.563, "c": 10.735}, "sites": [["Cs", "4b", 0, 0.5, 0], ["Sn", "2a", 0, 0, 0.2506], ["Br", "2a", 0, 0, 0.006], ["Br", "8c", 0.2449, 0.2449, 0.2503], ["Cl", "2a", 0, 0, 0.4802]], "relaxed_in": "r²SCAN+rVV10", "before_relaxation": {"source": "a calculated one from the Alexandria database", "space_group": "I4mm", "cell": {"a": 7.827, "c": 11.316}, "sites": [["Cs", "4b", 0, 0.5, 0], ["Sn", "2a", 0, 0, 0.2504], ["Br", "2a", 0, 0, 0.0154], ["Br", "8c", 0.2397, 0.2397, 0.2509], ["Cl", "2a", 0, 0, 0.4706]]}}, "notes_on_the_results": {"notes": ["No moments survive from a start with parallel spins.", "The band gap is direct, at Γ."], "on_the_method": {"known_error": "On compounds with a large volume per atom in our tests, it missed measured formation enthalpies by 0.06 eV per atom and volumes by 1.7% on average. Its competing phases and elements may have used any of our builds. Put on one zero, their energies agreed within 0.13 meV per atom in nine of ten, but about one magnetic run in fifty ended in another state."}}, "run_times": {"relaxation_and_ground_state": ["The learned potential PET-MAD, first guess at the structure, which DFT may not use (9 atoms): 11 s on 4 vCPUs (AMD EPYC).", "r²SCAN+rVV10 single point, 3 runs (9 atoms): from 9 s (3×3×3 k-mesh) to 15 s (3×3×3 k-mesh, spin-polarised) on 4 vCPUs (Intel Xeon), summing to 37 s.", "r²SCAN+rVV10 relaxation (9 atoms, 3×3×3 k-mesh, 6 steps): 14 s on 4 vCPUs (Intel Xeon).", "r²SCAN+rVV10 single point with band energies, 2 runs (9 atoms, 3×3×3 k-mesh): 11 s (bands at 8 k-points) and 15 s (bands at 42 k-points) on 4 vCPUs (Intel Xeon).", "r²SCAN+rVV10+SOC single point with band energies (9 atoms, 3×3×3 k-mesh, bands at 7 k-points): 19 s on 16 vCPUs (Intel Xeon).", "Together these used 11 vCPU-minutes."]}}